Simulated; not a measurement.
{"formula": "Ba2CaPdO6", "space_group": "Fm-3m", "property": "orbital make-up of the electronic states", "method": {"name": "r²SCAN, with Löwdin's projections of the states", "program": "our DFT code", "known_error": "In our tests on 61 crystals, our DFT code and VASP agreed within 0.05 eV on a centre and 1 point on a share nine times in ten, but another choice of orbitals often changes a share by 10 to 60% of itself, and typically moves a centre by 0.1 eV, or by 0.3 for an early metal's d and 0.7 for a metal's p."}, "notes": ["Our DFT code projects the states on free atoms' orbitals, made orthogonal by Löwdin's method, and our own script averages over energy, so counts and shares are approximate.", "A shell's centre is the mean energy of the middle 80% of its filled states, over all its element's atoms, and its marks are the means around their 10% and 90% points. Its count includes its share of the bonds, so a formally empty shell has one too.", "What a shell has below the lowest energy that is counted, as in the 2s bands of N, O and F, is left out, so its count can be short.", "Energies are from the Fermi level, and states are counted down to −12 eV, or −17 for Ba 5p. A shell may have gaps between its marks, so its centre is a mean and needn't be a level. Weight in a distant band can pull a mark far out, and the centre too.", "Densities of states are of both spins, and are converged to about 5%, except beside narrow peaks and in dips. Those at the Fermi level are averaged over about 0.1 eV, so beside a steep edge they take in its tail.", "The rest of the states lies in shells that aren't named, such as most elements' outer s, or in no orbital, as between the atoms. Most metals' empty p shells aren't projected on, so their neighbours' counts and shares take in part of that weight.", "The empty d shells of Ba and Ca are projected on for the shares, and not for the counts.", "The d shells of Ba and Ca are wide enough to take in part of the neighbours' states, so their weight at the Fermi level can be too high.", "These states are calculated without spin–orbit coupling, which would split Ba 5p.", "The remaining notes are on the crystal's structure and ground state.", "Without a U, r²SCAN can turn an insulating oxide or halide with moments into a metal.", "r²SCAN can give a metal moments that are too large, or that the real one lacks, and can choose the wrong order."], "structure": {"cell": {"a": 8.362}, "sites": [["Ba", "8c", 0.25, 0.25, 0.25], ["Ca", "4a", 0, 0, 0], ["Pd", "4b", 0.5, 0.5, 0.5], ["O", "24e", 0.2674, 0, 0]], "relaxed_in": "r²SCAN", "starting_structure": "a calculated one from the Alexandria database"}, "values": {"filled_shells": {"Ba 5p": {"electrons_per_atom": 5.9, "centre_eV": -10.74, "lower_mark_eV": -11.0, "upper_mark_eV": -10.3}, "Pd 4d": {"electrons_per_atom": 7.5, "centre_eV": -4.86, "lower_mark_eV": -5.8, "upper_mark_eV": -1.0}, "O 2p": {"electrons_per_atom": 5.1, "centre_eV": -1.8, "lower_mark_eV": -4.8, "upper_mark_eV": -0.5}}, "states_at_the_fermi_level_per_eV_per_atom": 0.74, "mean_states_per_eV_per_atom_in_ranges_from_the_fermi_level": {"−1.5 to 0 eV": 1.16, "−0.3 to 0 eV": 0.61, "0 to 0.3 eV": 0.65, "0 to 1.5 eV": 0.13}, "shares_at_the_fermi_level_percent": {"O 2p": 77, "Pd 4d": 17, "Ba 5d": 3, "Ca 3d": 1, "the rest": 3}, "states_at_the_fermi_level_per_eV_per_atom_of_its_element": {"Ba 5d": 0.12, "Ca 3d": 0.051, "Pd 4d": 1.24, "O 2p": 0.95}}, "ground_state": {"method": "r²SCAN", "program": "our DFT code", "energy_above_hull_meV_per_atom": 91, "magnetic_order": "ferromagnetic"}, "notes_on_the_results": {"notes": ["Within 1.5 eV of the Fermi level the density of states, per eV and atom and averaged over about 0.1 eV, is highest (1.56) at −0.65 eV. It stays above half of that from −1.68 to −0.38 eV, which reaches beyond those 1.5 eV. Within 1.5 eV of the Fermi level it is lowest (0.000) at +1.30 eV."]}, "run_times": {"this_property": ["Our DFT code, r²SCAN single point with density of states, 2 runs (10 atoms, 8×8×8 k-mesh, 14×14×14 k-mesh for the density of states, spin-polarised): 21 to 31 s each on 16 vCPUs (Intel Xeon).", "Of these, the runs added for the analysis of the shells (methods run: r²SCAN) used 5.6 vCPU-minutes.", "Of these, the runs added for the analysis of the Fermi level (methods run: r²SCAN) used 8.3 vCPU-minutes.", "A calculation may also rest on runs that weren't added for it."]}}